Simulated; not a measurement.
{"formula": "Ca2ZnSi2O7", "space_group": "P-42_1m", "property": "relaxed structure and ground state", "method": {"name": "r²SCANh", "program": "dft", "in_general": "The crystal is relaxed with density functional theory in a plane-wave PAW code, using r²SCANh, a hybrid of r²SCAN with a tenth of exact exchange, with spin. DFT starts from a learned potential's guess (PET-MAD or PET-OMat) where that lies near the starting structure, and from the starting structure too where the guess goes far. A few collinear magnetic orders are tried wherever a moment survives, and the relaxation keeps the starting symmetry unless such an order lowers it. All this is at 0 K, for perfectly ordered crystals, without zero-point energy, spin–orbit coupling, a Hubbard U or long-range dispersion forces. Here r²SCAN relaxes each crystal first and searches its magnetic orders. r²SCANh then relaxes it again on a coarser k-mesh, and its energy is corrected to the usual mesh by the change that r²SCAN shows between the two. That leaves an error of about 2 meV per atom in an insulator, and up to 20 in a metal. Where both functionals give a crystal no moments and a gap of over 0.15 eV, and r²SCAN shows that the coarser mesh displaces its structure, that is corrected in the same way."}, "structure": {"cell": {"a": 7.797, "c": 4.985}, "sites": [["Ca", "4e", 0.1681, 0.6681, 0.4967], ["Zn", "2a", 0, 0, 0], ["Si", "4e", 0.3591, 0.8591, 0.0662], ["O", "2c", 0, 0.5, 0.8171], ["O", "4e", 0.3583, 0.8583, 0.7466], ["O", "8f", 0.0823, 0.1854, 0.7801]], "relaxed_in": "r²SCANh", "starting_structure": "a measured one from the Crystallography Open Database", "before_relaxation": {"space_group": "P-42_1m", "cell": {"a": 7.828, "c": 5.014}, "sites": [["Ca", "4e", 0.1678, 0.6678, 0.4939], ["Zn", "2a", 0, 0, 0], ["Si", "4e", 0.3607, 0.8607, 0.0606], ["O", "2c", 0, 0.5, 0.8229], ["O", "4e", 0.36, 0.86, 0.7449], ["O", "8f", 0.0818, 0.1885, 0.7847]]}}, "values": {"volume_Å3_per_atom": 12.63, "density_g_per_cm3": 3.44, "formation_energy_eV_per_atom": -3.021, "band_gap_eV": 5.66, "least_direct_gap_eV": 5.98, "magnetic_order": "none"}, "measured": ["Measured at an unlisted temperature: a = 7.828 Å and c = 5.014 Å (Louisnathan, Zeitschrift für Kristallographie 130, 427, 1969; COD 9008187). The relaxed volume is 1.4% smaller. In the measured cell, the relaxed fractional coordinates put every atom within 0.04 Å of its measured place."], "notes_on_the_results": {"notes": ["Relaxed Ca₂ZnSi₂O₇: space group P-42_1m, 24 atoms in the primitive cell, 12.63 Å³ per atom, 3.44 g/cm³", "Neighbours: Ca has 8 O at 2.39 to 2.71 Å. Zn has 4 O at 1.92 Å [ZnO₄ tetrahedron]. Si has 4 O (1 at 1.59, 2 at 1.62 and 1 at 1.66 Å) [SiO₄ tetrahedron, angles 102 to 118°]. O1 has 2 Si at 1.66 Å (139° apart) and 2 Ca at 2.45 Å. O2 has 1 Si at 1.59 Å and 3 Ca (1 at 2.44 and 2 at 2.71 Å). O3 has 1 Si at 1.62 Å, 1 Zn at 1.92 Å (Si–O–Zn 117°) and 2 Ca at 2.39 and 2.67 Å. The shortest Ca–Si distance is 3.01 Å, Zn–Si 3.03 Å, Si–Si 3.11 Å, Ca–Ca 3.71 Å and Ca–Zn 3.81 Å.", "Formation energy: −3.021 eV per atom, from fcc Ca (space group Fm-3m), hcp Zn (space group P6_3/mmc), Si (space group Fd-3m) and O₂ molecules.", "Magnetism: no moments.", "r²SCAN had relaxed the crystal to 12.69 Å³ per atom.", "Band gap (r²SCANh): 5.66 eV, indirect, from Z to Γ. The least direct gap is 5.98 eV, at Γ. On this structure r²SCAN's gap is 4.75 eV, and its least direct gap is 5.05 eV."]}, "run_times": {"this_calculation": ["The learned potential PET-MAD, first guess at the structure, which DFT may not use (24 atoms): 10 s on 4 vCPUs (Intel Xeon).", "r²SCAN single point, 4 runs (24 atoms): from 8 s (12 k-points) to 24 s (128 k-points) on 4 vCPUs, summing to 71 s.", "r²SCAN relaxation (24 atoms, 45 k-points, 5 steps): 11 s on 16 vCPUs (Intel Xeon).", "r²SCANh relaxation (24 atoms, 12 k-points, 5 steps): 36 s on 16 vCPUs (AMD EPYC).", "r²SCAN single point with band energies (24 atoms, 45 k-points, bands at 43 k-points): 8 s on 16 vCPUs (AMD EPYC).", "r²SCAN single point with band energies, 2 runs (24 atoms, 45 k-points): 17 s (bands at 7 k-points) and 22 s (bands at 13 k-points) on 4 vCPUs (AMD EPYC).", "r²SCANh single point (24 atoms, 16 k-points): 15 s on 16 vCPUs (Intel Xeon).", "Together these used 27 vCPU-minutes."]}}